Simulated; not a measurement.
{"formula": "Sc5Pt4In", "space_group": "P4/mmm", "property": "optical response and colour of a metal", "method": {"name": "r²SCAN", "program": "dft", "known_error": "In our tests on 21 metals, its reflectance near 633 nm missed the measured one by 4 percentage points in the median, but by 19 to 28 in copper, TiN and AuAl₂, and in an earlier test by 38 in VN."}, "notes": ["The spectrum is that of independent particles, without local fields or spin–orbit coupling. The free electrons' damping isn't calculated, but taken as 0.1 eV. The transitions between bands are smeared by 0.1 eV, and their lifetimes, which would smooth peaks and dips, are left out.", "A reflectance is a flat surface's at normal incidence, and the colour is that of its mirror reflection in daylight. They and ε are means over polarisations. The film is free-standing and has that mean ε, and the sunlight is AM1.5G. The sphere is far smaller than the wavelength, and a value for a range is a mean over photon energy. The dip is the lowest clear local minimum from 390 to 750 nm, and its place is only rough.", "The lowest plasmon is taken as the first energy at which ε₁ rises through zero with an ε₂ under 2, or under 5 if that zero is sharp. The strongest peak of energy loss can lie far higher. Over 8 eV ε₁ often grazes zero, so the plasmon can be many eV wide, and another zero could have counted. Its energy hasn't been tested against measurement."], "values": {"unscreened_plasma_energy_of_free_electrons_eV": 5.7, "least_unscreened_plasma_energy_over_polarisations_eV": 4.65, "polarisation_of_plasmon_and_onset": "across c", "lowest_plasmon_eV": 12.1, "interband_onset_eV": null, "reflectance_percent": {"450 nm": 28, "550 nm": 46, "633 nm": 53, "650 nm": 55}, "permittivity_at_633_nm": {"ε1": -4.4, "ε2": 9.2}, "dip_in_reflectance": {"wavelength_nm": 440, "reflectance_percent": 28}, "interband_ε2": {"0.5 eV": 40, "0.75 eV": 16, "1 eV": 15, "1.25 eV": 14, "1.5 eV": 12, "2 eV": 8.8, "3 eV": 6.4, "5 eV": 18}, "plasmonic_quality_−ε1/ε2_at_633_nm": 0.48, "colour_CIELAB": {"L*": 73, "a*": 2, "b*": 21, "C*": 21}, "sunlight_absorbed_by_an_opaque_piece_percent": 40, "daylight_through_a_10_nm_film_percent": 47, "width_of_hyperbolic_range_eV": 0.0, "absorption_of_a_small_sphere_in_water_um2_per_um3": {"400 to 700 nm": 26, "700 to 1350 nm": 7.1}, "mean_interband_ε2_from_800_to_2500_nm": 17}, "structure": {"cell": {"a": 3.285, "c": 17.345}, "sites": [["Sc", "1a", 0, 0, 0], ["Sc", "2g", 0, 0, 0.1893], ["Sc", "2g", 0, 0, 0.3771], ["Pt", "2h", 0.5, 0.5, 0.0944], ["Pt", "2h", 0.5, 0.5, 0.2855], ["In", "1d", 0.5, 0.5, 0.5]], "relaxed_in": "r²SCAN", "starting_structure": "a calculated one from the Alexandria database"}, "ground_state": {"method": "r²SCAN", "program": "dft", "energy_above_hull_meV_per_atom": 29, "magnetic_order": "none"}, "notes_on_the_results": {"notes": ["The free electrons' plasma energy is 5.70 eV (6.2 across c and 4.7 along c). The plasmon is given for light polarised across c, where the crystal conducts best. That polarisation's ε₁ first rises through zero at 2.49 eV, but with an ε₂ of 5.8 that is too damped to count as a plasmon. The lowest zero that is sharp, or has little loss, is the plasmon at 12.10 eV.", "Up to 8 eV, the mean ε₂ of the transitions between bands has a local peak of 19 at 4.8 eV. For light polarised across c, the ε₂ of the transitions between bands is already over 1 at 0.3 eV, the lowest energy that is looked at, so no onset is given. A clear window, in which it stays under 1 just above the plasmon, is looked for only where the plasmon lies under 5 eV.", "At 633 nm, depending on the polarisation, it reflects 55% across c and 50% along c, a contrast of 5 points.", "Between 0.5 and 5 eV, a small sphere of it in water absorbs with its most prominent peak at 2.40 eV, where its cross-section for each volume is 35 μm² per μm³ and ε is −1.2 + 6.3i for the polarisation that absorbs most. The sphere's plasmon needs ε₁ near −3.5 and a small ε₂.", "From 4.83 eV to 5.02 eV, ε₁ is negative for one polarisation and positive for another. But to count as hyperbolic it has to be larger in size than ε₂ in both, and no such range is 0.05 eV wide. Within that stretch it comes nearest at 4.94 eV, where ε is −2.7 + 19i across c and 2.7 + 19i along c."]}, "run_times": {"this_property": ["r²SCAN single point with independent-particle optics (10 atoms, 507 k-points, 174 bands, k·p interpolation between the k-points): 3.2 min on 4 vCPUs (Intel Xeon)."]}}